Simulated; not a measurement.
{"formula": "Ti2Ni2In", "space_group": "P4_2/mnm", "property": "plasma frequency and Fermi velocity", "method": {"name": "r²SCAN", "program": "The DFT code and BoltzTraP2 26.3.1", "known_error": "In our tests on 28 metals, its plasma frequencies missed the measured ones by 13% in the median and were mostly too high, most of all in the magnets Fe and FeSn, at 1.7 and 2.6 times the measured."}, "notes": ["BoltzTraP2 interpolated the bands from 484 irreducible k-points. The sums over the Fermi surface are at 300 K, without spin–orbit coupling. The plasma frequency is Drude's, unscreened. All electrons are taken to have one mean free path λ, which isn't calculated. Correlations that make electrons heavier are left out."], "structure": {"cell": {"a": 6.89, "c": 6.202}, "sites": [["Ti", "4f", 0.1517, 0.1517, 0], ["Ti", "4g", 0.324, 0.676, 0], ["Ni", "8j", 0.3733, 0.3733, 0.2185], ["In", "4d", 0, 0.5, 0.25]], "relaxed_in": "r²SCAN", "starting_structure": "a calculated one from the Materials Project"}, "values": {"plasma_frequency_eV": 2.97, "rms_fermi_velocity_1e5_m_per_s": 2.83, "resistivity_times_mean_free_path_1e-16_ohm_m2": 16.6, "lowest_plasma_frequency_eV": 2.2, "highest_plasma_frequency_eV": 4.1, "resistivity_times_mean_free_path_along_best_axis_1e-16_ohm_m2": 9.29, "resistivity_times_mean_free_path_along_worst_axis_1e-16_ohm_m2": 27.3}, "ground_state": {"method": "r²SCAN", "program": "dft", "energy_above_hull_meV_per_atom": 0, "magnetic_order": "none"}, "notes_on_the_results": {"notes": ["The plasma frequency is 2.20 eV in the ab plane and 4.10 along c, with a root mean square of 2.97.", "The resistivity times λ is 27.3 × 10⁻¹⁶ Ω m² in the ab plane and 9.29 along c, with a harmonic mean of 16.6."]}, "run_times": {"this_property": ["r²SCAN single point with band energies, 7 runs (20 atoms, 144 k-points): from 12 s (bands at 36 k-points) to 47 s (bands at 484 k-points) on 16 vCPUs (AMD EPYC), summing to 3.7 min.", "BoltzTraP2, band interpolation and Boltzmann transport, 4 runs (20 atoms, 10 bands): from 2 s (36 irreducible k-points) to 4 s (484 irreducible k-points) on 4 vCPUs (AMD EPYC), summing to 12 s.", "Together these used 59 vCPU-minutes."]}}